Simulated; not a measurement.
{"material": "amorphous SiO₂/largely crystalline HfO₂ with an oxide layer of Sn, at 10.9×10¹⁴ cations/cm²", "family": "thinner and thicker dipole layers between amorphous silica and largely crystalline hafnia", "design": {"dopant": "Sn", "codopant": null, "share": 50, "cations": 12}, "added_cations_1e14_per_cm2": {"Sn": 10.88}, "method": "Learned potentials made this structure. NEP89 quenched the two films, and PET-MAD relaxed them, and then, with every mass set to 25 u, melted the middle of the stack at 5000 K, held it at 3200 K for 4.5 ps, cooled it to 1400 K in 9 ps and then to 100 K, and relaxed it. r²SCAN at 500 eV (PAW, Γ point, dipole correction) then relaxed it for up to 12 steps, towards 0.12 eV/Å. Atoms tagged 0 stayed where the potentials put them, and those tagged 2 moved as one body. The undoped stacks' and crystalline oxides' values were calculated beforehand in the DFT code, with the same PAW files. A threshold shift is the vacuum step of a blank, which is the same stack with a layer of HfO₂, less this stack's. The blank's layer has as many cations as this one. What HSE06 adds to the blank is taken from a blank with eight. No cell was tested for whether bonds still join the silica to the hafnia.", "check_against_measurements": "At this dose the method failed its check. With La, Al and Y, mean shifts from the blank were 0.37 V off, where predicting no shift gives 0.29, though the three came out in the measured order. From the stack with no layer, which wasn't the check's zero, they were 0.20 V off. The measured values were interpolated or scaled from other doses, and the other elements and quantities are unchecked at this one. No measured shift was compared for Sn.", "limits": "There is no silicon channel, gate metal or fixed charge, and the layer was put at the interface by hand. The potentials have no explicit long-range electrostatics. PET-MAD's energies favour large dipoles more than r²SCAN's do, so it probably exaggerates differences between layers. The slab's free faces can set its gap. The melt's height is fixed by an assumed volume for each oxide, which the added thickness mostly repeats.", "note": "This is one small glass. Its step scatters from glass to glass by 0.6 to 1.2 V, depending on the layer, so only the mean of many is a prediction. A state's shares are as the DFT code divides it among the atoms, and another division would give other shares.", "zero_of_the_shifts": "The blank only adds HfO₂ to HfO₂, which should shift nothing, yet its vacuum step lies 0.41 ± 0.05 V from that of the stack with no layer, for an unknown cause. So the zero of these shifts is unsure by about that much, and those from the blank were mostly more negative than the measured ones.", "threshold_shift_of_all_cells_V": {"mean": 0.073, "standard_error": 0.07, "cells": 122, "mean_from_the_stack_with_no_layer": 0.473}, "r2SCAN": {"vacuum_step_hafnia_less_silica_eV": -0.409, "slab_gap_eV": 2.044, "highest_filled_state_shares": {"Si": 0.0, "O": 0.93, "Hf": 0.06, "Sn": 0.01}, "lowest_empty_state_shares": {"Si": 0.03, "O": 0.6, "Hf": 0.02, "Sn": 0.34}, "threshold_shift_V": -1.443, "largest_force_left_eV_per_angstrom": 0.054, "dopants": {"Sn": {"effective_coordination_number": 4.84, "oxygen_bond_angstrom": 2.023, "share_of_its_oxygens_on_Si": 0.38, "share_of_its_oxygens_on_Hf": 0.48}}, "Si_O_Si_bridges": 40, "oxygens_on_one_Si": 16, "O_O_bonds": 0}, "structure_from_the_learned_potentials": {"cell_angstrom": [10.5, 10.5, 31.0], "elements": "Si O O O O O O Si O Si O O Si O Si Si O O O O O O O Si O Si Si Si O Si O O Si O Si O O O Si Si O O O O O O Si Si O O O O O O Si Si O O O O O Si Si O O O O Si O Si O Si Hf O O Hf O O Hf Hf Hf O O Hf O O Hf O O O O O O Hf Hf O O Hf O O O O O O O O Hf O O Hf O O Hf Hf O O Hf O O O O O O Hf O Hf O O O Hf O O O Hf Hf Hf Hf O O O O O Hf Hf O O O O Sn O O O O O Sn O O O Sn Sn O O Sn Sn Sn Sn O Sn O O O O O O Sn O O O Sn Sn", "tags": "111010101010111010011001010101100011111010010110000111001101001101000001211112221112221121212212111211121112221221221211222121111212212121212222111111111111111111111111111111111111", "positions_angstrom": [[6.726, 3.012, 14.539], [3.491, 4.263, 11.661], [2.587, 6.947, 11.669], [4.388, 4.452, 6.182], [4.36, 6.111, 10.025], [7.135, 4.186, 6.115], [5.476, 2.657, 11.53], [8.097, 5.47, 6.49], [7.995, 1.773, 11.865], [2.338, 1.19, 5.926], [6.37, 1.018, 9.886], [5.652, 2.505, 7.559], [5.683, 6.294, 9.135], [7.118, 6.417, 9.95], [7.986, 8.128, 15.305], [0.326, 8.301, 8.551], [10.126, 0.259, 10.884], [5.387, 7.601, 8.159], [7.51, 8.94, 7.093], [3.15, 1.69, 12.305], [1.104, 0.538, 13.37], [2.685, 3.723, 7.894], [7.8, 0.941, 7.684], [0.528, 4.104, 10.264], [9.202, 10.196, 5.538], [7.013, 3.128, 11.702], [0.176, 9.542, 5.869], [3.061, 5.619, 10.86], [9.549, 5.746, 5.789], [3.871, 2.718, 11.308], [9.885, 2.319, 14.078], [5.148, 8.707, 5.898], [6.307, 1.23, 8.331], [0.181, 9.492, 7.483], [1.818, 8.312, 11.233], [8.929, 4.304, 18.396], [9.547, 8.45, 9.52], [3.526, 0.035, 14.306], [8.208, 5.203, 9.65], [5.132, 10.328, 6.154], [7.145, 3.814, 13.165], [1.743, 5.409, 5.954], [5.978, 4.854, 8.396], [1.758, 5.141, 10.042], [0.517, 6.892, 7.761], [3.386, 2.182, 9.821], [6.506, 7.327, 17.671], [0.481, 6.482, 6.187], [0.49, 7.967, 5.401], [2.345, 2.781, 5.469], [3.814, 0.568, 5.609], [0.294, 8.372, 11.834], [1.618, 8.444, 9.598], [9.735, 5.101, 10.18], [2.765, 4.144, 6.324], [6.256, 7.944, 6.829], [7.53, 3.916, 10.414], [7.222, 8.404, 13.9], [8.501, 5.274, 8.066], [4.205, 7.791, 14.598], [6.557, 0.323, 5.491], [7.849, 10.387, 6.422], [2.671, 0.282, 12.925], [8.776, 9.489, 15.725], [1.267, 0.123, 5.297], [0.805, 2.814, 9.272], [5.297, 0.058, 7.78], [2.272, 2.344, 8.639], [1.971, 1.234, 7.51], [5.749, 4.013, 7.005], [7.004, 6.656, 6.21], [9.673, 9.187, 10.971], [9.913, 2.306, 25.268], [7.078, 5.825, 20.131], [0.894, 1.15, 18.941], [0.847, 5.66, 21.532], [9.78, 0.628, 21.692], [3.515, 4.054, 25.695], [2.073, 7.553, 24.173], [4.664, 5.802, 25.261], [5.162, 0.892, 18.799], [7.226, 0.474, 18.223], [3.556, 0.585, 17.424], [9.911, 5.805, 25.277], [5.913, 5.804, 23.676], [5.955, 0.552, 25.642], [0.419, 2.329, 21.575], [9.609, 9.074, 20.362], [8.763, 7.556, 25.703], [6.847, 5.742, 17.367], [8.767, 0.562, 25.703], [4.62, 4.77, 19.022], [8.764, 4.053, 25.698], [4.662, 9.3, 25.267], [0.708, 9.502, 21.535], [0.663, 9.298, 23.691], [9.826, 4.049, 22.012], [1.904, 10.198, 18.062], [9.575, 1.604, 16.802], [0.706, 4.056, 25.641], [7.036, 9.413, 20.298], [2.57, 8.183, 17.668], [0.848, 3.726, 20.003], [3.191, 9.302, 23.879], [1.902, 9.119, 19.897], [7.827, 7.809, 18.412], [0.052, 2.886, 18.297], [8.442, 2.306, 23.879], [0.707, 0.555, 25.641], [7.328, 7.555, 24.17], [5.106, 2.845, 14.57], [3.515, 7.553, 25.694], [9.914, 9.304, 25.278], [5.72, 5.725, 21.579], [8.441, 9.307, 23.892], [3.187, 5.803, 23.878], [3.024, 3.949, 19.935], [0.67, 2.304, 23.686], [7.06, 4.022, 21.976], [7.028, 0.624, 22.122], [0.661, 5.808, 23.69], [3.194, 2.302, 23.885], [5.956, 4.06, 25.642], [5.36, 2.228, 21.675], [3.516, 0.551, 25.698], [3.39, 7.782, 19.58], [0.431, 3.38, 11.708], [2.393, 6.008, 20.089], [5.276, 2.382, 17.238], [7.329, 0.556, 24.175], [7.117, 7.512, 22.084], [8.44, 5.806, 23.888], [5.955, 7.55, 25.637], [5.541, 9.398, 21.61], [7.326, 4.056, 24.17], [8.515, 4.34, 20.518], [4.662, 2.303, 25.274], [1.448, 7.571, 22.065], [5.916, 2.31, 23.691], [2.104, 3.601, 17.949], [0.705, 7.555, 25.651], [5.916, 9.299, 23.684], [2.077, 4.053, 24.169], [2.078, 0.552, 24.17], [4.514, 9.638, 19.61], [4.021, 5.125, 16.191], [7.446, 1.582, 14.678], [3.942, 2.119, 19.915], [2.016, 4.361, 16.121], [10.492, 4.081, 16.391], [9.198, 2.37, 19.981], [5.402, 10.17, 12.533], [5.707, 0.045, 15.82], [8.847, 6.756, 15.502], [8.217, 7.664, 20.348], [1.977, 3.971, 22.054], [2.269, 2.453, 15.394], [1.748, 6.225, 15.617], [5.459, 4.33, 17.319], [3.415, 7.132, 16.224], [6.486, 1.909, 20.05], [9.612, 6.155, 20.582], [5.448, 9.25, 14.3], [10.158, 1.677, 12.257], [6.932, 0.083, 11.478], [7.808, 0.598, 16.369], [4.484, 4.137, 21.553], [8.188, 0.584, 20.398], [8.178, 9.134, 11.554], [1.732, 0.688, 22.034], [7.182, 3.943, 15.82], [2.671, 9.554, 11.866], [6.606, 8.049, 16.227], [4.916, 7.352, 18.017], [0.481, 1.272, 15.294], [4.489, 0.495, 21.984], [1.135, 10.243, 16.271], [4.626, 7.481, 21.212], [4.16, 1.461, 15.672], [8.728, 5.088, 16.556]]}, "structure_after_r2SCAN": {"cell_angstrom": [10.5, 10.5, 31.0], "elements": "Si O O O O O O Si O Si O O Si O Si Si O O O O O O O Si O Si Si Si O Si O O Si O Si O O O Si Si O O O O O O Si Si O O O O O O Si Si O O O O O Si Si O O O O Si O Si O Si Hf O O Hf O O Hf Hf Hf O O Hf O O Hf O O O O O O Hf Hf O O Hf O O O O O O O O Hf O O Hf O O Hf Hf O O Hf O O O O O O Hf O Hf O O O Hf O O O Hf Hf Hf Hf O O O O O Hf Hf O O O O Sn O O O O O Sn O O O Sn Sn O O Sn Sn Sn Sn O Sn O O O O O O Sn O O O Sn Sn", "tags": "111010101010111010011001010101100011111010010110000111001101001101000001211112221112221121212212111211121112221221221211222121111212212121212222111111111111111111111111111111111111", "positions_angstrom": [[6.43, 3.057, 14.62], [3.457, 4.282, 11.648], [2.529, 6.971, 11.659], [4.388, 4.452, 6.182], [4.311, 6.116, 10.002], [7.135, 4.186, 6.115], [5.377, 2.58, 11.555], [8.097, 5.47, 6.49], [7.864, 1.782, 11.94], [2.338, 1.19, 5.926], [6.383, 0.99, 9.884], [5.652, 2.505, 7.559], [5.655, 6.294, 9.139], [7.089, 6.416, 9.946], [7.622, 8.168, 15.423], [0.326, 8.301, 8.551], [10.007, 0.285, 10.89], [5.387, 7.601, 8.159], [7.51, 8.94, 7.093], [2.96, 1.734, 12.298], [0.903, 0.595, 13.404], [2.685, 3.723, 7.894], [7.8, 0.941, 7.684], [0.489, 4.078, 10.265], [9.202, 10.196, 5.538], [6.885, 3.136, 11.776], [0.176, 9.542, 5.869], [3.011, 5.638, 10.854], [9.549, 5.746, 5.789], [3.778, 2.714, 11.332], [9.63, 2.355, 14.066], [5.148, 8.707, 5.898], [6.307, 1.23, 8.331], [0.181, 9.492, 7.483], [1.725, 8.332, 11.255], [8.593, 4.439, 18.533], [9.517, 8.463, 9.493], [3.301, 0.134, 14.337], [8.151, 5.176, 9.657], [5.132, 10.328, 6.154], [6.9, 3.829, 13.236], [1.743, 5.409, 5.954], [5.978, 4.854, 8.396], [1.701, 5.141, 10.058], [0.517, 6.892, 7.761], [3.367, 2.177, 9.824], [6.108, 7.403, 17.789], [0.481, 6.482, 6.187], [0.49, 7.967, 5.401], [2.345, 2.781, 5.469], [3.814, 0.568, 5.609], [0.185, 8.375, 11.805], [1.593, 8.459, 9.61], [9.676, 5.039, 10.178], [2.765, 4.144, 6.324], [6.256, 7.944, 6.829], [7.435, 3.942, 10.502], [6.902, 8.459, 13.993], [8.501, 5.274, 8.066], [3.82, 7.927, 14.725], [6.557, 0.323, 5.491], [7.849, 10.387, 6.422], [2.458, 0.345, 12.953], [8.391, 9.521, 15.89], [1.267, 0.123, 5.297], [0.8, 2.81, 9.258], [5.297, 0.058, 7.78], [2.272, 2.344, 8.639], [1.971, 1.234, 7.51], [5.749, 4.013, 7.005], [7.004, 6.656, 6.21], [9.565, 9.209, 10.948], [9.484, 2.526, 25.456], [6.648, 6.011, 20.298], [0.448, 1.175, 18.906], [0.428, 5.89, 21.723], [9.367, 0.804, 21.862], [3.086, 4.275, 25.883], [1.644, 7.774, 24.361], [4.234, 6.024, 25.449], [4.762, 1.036, 18.957], [6.837, 0.642, 18.352], [3.207, 0.66, 17.514], [9.482, 6.026, 25.464], [5.484, 6.024, 23.864], [5.526, 0.773, 25.83], [-0.007, 2.508, 21.796], [9.196, 9.233, 20.552], [8.334, 7.777, 25.891], [6.482, 5.81, 17.532], [8.338, 0.782, 25.891], [4.153, 4.916, 19.068], [8.335, 4.274, 25.886], [4.233, 9.521, 25.454], [0.31, 9.689, 21.69], [0.234, 9.519, 23.879], [9.426, 4.273, 22.116], [1.532, 10.262, 18.115], [9.218, 1.694, 16.856], [0.277, 4.277, 25.829], [6.625, 9.618, 20.478], [2.161, 8.249, 17.796], [0.56, 3.649, 20.153], [2.762, 9.522, 24.067], [1.493, 9.26, 20.024], [7.363, 7.977, 18.57], [-0.311, 2.962, 18.425], [8.013, 2.527, 24.067], [0.278, 0.776, 25.829], [6.899, 7.776, 24.357], [4.815, 2.86, 14.614], [3.086, 7.774, 25.882], [9.485, 9.525, 25.466], [5.318, 5.922, 21.784], [8.012, 9.528, 24.08], [2.758, 6.024, 24.066], [2.633, 4.107, 20.1], [0.24, 2.525, 23.874], [6.659, 4.228, 22.156], [6.617, 0.862, 22.296], [0.232, 6.029, 23.877], [2.764, 2.523, 24.072], [5.527, 4.281, 25.829], [4.982, 2.41, 21.841], [3.086, 0.772, 25.885], [2.97, 7.923, 19.733], [0.382, 3.347, 11.704], [1.953, 6.16, 20.259], [4.882, 2.489, 17.344], [6.9, 0.777, 24.363], [6.702, 7.718, 22.248], [8.011, 6.027, 24.076], [5.526, 7.77, 25.825], [5.123, 9.566, 21.786], [6.897, 4.277, 24.357], [8.09, 4.518, 20.663], [4.233, 2.524, 25.462], [1.038, 7.786, 22.24], [5.487, 2.53, 23.879], [1.676, 3.755, 18.061], [0.276, 7.776, 25.839], [5.487, 9.52, 23.872], [1.648, 4.274, 24.356], [1.649, 0.773, 24.358], [4.109, 9.775, 19.741], [3.664, 5.203, 16.23], [7.18, 1.648, 14.794], [3.568, 2.288, 20.048], [1.632, 4.461, 16.224], [10.11, 4.149, 16.461], [8.812, 2.536, 20.142], [5.23, 10.206, 12.576], [5.395, 0.118, 15.903], [8.477, 6.798, 15.621], [7.79, 7.845, 20.499], [1.544, 4.219, 22.241], [1.941, 2.544, 15.503], [1.387, 6.334, 15.763], [5.052, 4.436, 17.421], [3.071, 7.219, 16.358], [6.099, 2.094, 20.192], [9.199, 6.334, 20.701], [5.132, 9.324, 14.385], [10.028, 1.693, 12.277], [6.787, 0.091, 11.556], [7.458, 0.658, 16.505], [4.091, 4.336, 21.669], [7.776, 0.778, 20.579], [8.065, 9.149, 11.537], [1.318, 0.885, 22.194], [6.818, 4.027, 15.901], [2.518, 9.595, 11.918], [6.222, 8.054, 16.309], [4.511, 7.454, 18.111], [0.158, 1.374, 15.386], [4.093, 0.683, 22.1], [0.826, 10.306, 16.283], [4.199, 7.65, 21.38], [3.846, 1.539, 15.771], [8.349, 5.143, 16.679]]}, "run_times": ["melt and quench of 2 cells with the learned potential PET-MAD, 64 runs (180 atoms): 2,368 to 6,278 s each on 4 vCPUs (AMD EPYC, Intel Xeon).", "r²SCAN relaxation, 126 runs (180 atoms): 95 to 953 s each on 16 vCPUs (AMD EPYC, Intel Xeon).", "HSE06 single point, 4 runs (180 atoms): 495 to 912 s each on 16 vCPUs (AMD EPYC, Intel Xeon)."]}